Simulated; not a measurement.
{"property": "core-level binding energies and their shifts (XPS)", "surface": "bare GaAs(110)", "species": "Cl2 (chlorine), after a reaction on the surface. It is split into Cl (bonded to the surface's As) and Cl (bonded to the surface's Ga). Within the adsorbate 1 Cl–Cl bond opened.", "structure_from": "r²SCAN+rVV10 in our DFT code relaxed it, after a search with a learned potential. That search was for the whole adsorbate and met this product on the way, so other products may lie lower, and the barrier to it wasn't calculated. In that functional it lies at -3.39 eV from the clean slab and the free adsorbate.", "series": ["Core levels of the products of the adsorption of chlorinating gases on bare GaAs(110), changing the gas", "Core levels of the products of the adsorption of Cl2 on the bare (110) faces of zinc-blende semiconductors, changing the compound"], "slab": "The slab was cut from the bulk crystal, with 5 atomic layers and a bare, relaxed back. The lowest 2 are held. Here its cell has 30 Ga, 30 As and 2 Cl in all, on 1.35 nm², which makes 0.74 of the added species per nm².", "definition": "A binding energy is the energy that takes one electron out of that atom's core shell, with the other electrons relaxed and the nuclei held, as in the main line of an X-ray photoelectron spectrum (XPS). It counts from the clean face's vacuum level, with the substrate's own lines held where they are on the clean face, as spectra are aligned in practice. A measured spectrum counts from the sample's Fermi level, and so lies several eV lower, so it's the distances between the lines here, the substrate's included, that compare with one. A shift is this line less the other, so that a positive one is a higher binding energy. Its initial-state part is the change in the depth of the shell's Kohn–Sham level without a hole, and its final-state part is the rest, which is negative where the hole is better screened. Satellites, multiplets and vibrations are left out.", "method": "Plane-wave PAW DFT in VASP 6.6.1, in r²SCAN, HSE06 and PBEsol, all on that one structure, with a cutoff of 450 eV, real-space projectors, Gaussian smearing of 0.05 eV, a shifted 2×2 mesh, and the Coulomb kernel cut off across the vacuum. The PAW files are Ga_d, As_GW and Cl_GW. Each energy is the difference of two self-consistent total energies, with and without the hole (ΔSCF). The hole is spherical and has no spin, and the rest of the core is frozen. The runs have no spin. The electron leaves the slab. Our own classical correction turns the thin slab, with a hole in every cell, into a thick solid with one hole. It treats the hole as a charge in a layered dielectric (after Komsa and Pasquarello, Phys. Rev. Lett. 110, 095505, 2013), whose permittivity is the slab's own answer to a field in r²SCAN. With a hole the bands' fillings are held, with few or no empty bands, so VASP's warnings of too few bands and of their order are expected. The energy is minimised until a step gains under 3 meV, or for at most 16 steps (twice, if those still gain over 30), in PBEsol from the ground state's orbitals, and then in each other functional from the last one's. That aims at the state which grows out of the ground state, though where the hole pulls an empty level down, electrons can drift into it. HSE06 took one point of that mesh, plus r²SCAN's change from there to the whole mesh. Charges are Bader's, from critic2, and count the hole's own. They're only a rough guide to a shift, since a hole makes its atom's basin swell, and the border between two atoms of one element moves easily. So a species' gain of Bader electrons overstates what the hole draws from the slab, most of all where its atom is bonded to the surface. A bond here is a distance within about 0.4 Å of the sum of two covalent radii.", "scale": "The calculation gives only differences, so each functional is made to match one measured line of each element, which no shift depends on: Cl 2p3/2 at 207.39 eV in HCl gas (as given by Beach, 1985); Ga 2p3/2 at 1116.4 eV from the Fermi level in gallium (as given by the X-Ray Data Booklet), with HSE06 made to match r²SCAN on GaMe3 gas instead; As 3d5/2 at 41.7 eV from the Fermi level in arsenic (as given by the X-Ray Data Booklet), with HSE06 made to match r²SCAN on AsH3 gas instead. ", "known_errors": "Our lab check was on bare and ended faces of Si, Ge, diamond and SiC, small organic molecules on Si and Ge, and bare III–V faces. r²SCAN missed 31 measured shifts between two lines of one element in one sample by 0.12 eV on average, or 25% of their mean size (HSE06 by 0.12 eV and PBEsol by 0.14 eV), and by 0.6 at most, and had the right sign in 24 of the 25 of 0.2 eV or more. It missed 6 distances between lines of unlike elements by 0.17 eV on average, or 0.06% (HSE06 by 0.16 eV and PBEsol by 0.24 eV), and by 0.3 at most. In a change of those from one species or surface to another it missed by 0.23 eV, or 25% of the changes' mean size. That met our own marks. It had no case like this one, with such a species on this sort of substrate, so these values' errors may be larger. The scale of Ga and As is set in a metallic crystal, and carries over to other materials less well. On such scales r²SCAN's binding energies of gases were off from measurements by -0.1 to +0.1 eV for Sn, -1.2 to -0.3 eV for Ti, -1.1 to -0.3 eV for Cr, +0.3 to +0.4 eV for Fe and +0.2 to +0.9 eV for Co (at most 0.3%), and no other element was tested. A distance between such a line and another element's has that error too, and shifts between like compounds should be surer. On the molecules by which we chose the PAW files, r²SCAN's shifts differed on average from those of all-electron PySCF, whose whole core relaxes, by 0.09 eV for Cl (3%; 7 molecules; 0.03 eV in the final-state part alone), 0.04 eV for Ga (2%; 4 molecules; 0.29 eV in the final-state part alone) and 0.07 eV for As (3%; 3 molecules; 0.03 eV in the final-state part alone). In tests on a few insulators and semiconductors, a line moved by 0.03 eV on average and 0.16 at most with the holes twice as far apart, at the same coverage (21 holes, in PBEsol); by 0.03 eV on average and 0.10 at most with a thicker slab (9 holes, in PBEsol); by 0.01 eV on average and 0.08 at most with a finer k-mesh (15 holes, in PBEsol); by 0.03 eV on average and 0.13 at most with a cutoff of 600 eV and exact projectors (9 holes, in r²SCAN). Between our thin slabs of one compound, the distance of the substrate's own lines from each other varies by up to about 0.4 eV (0.7 in SrTiO₃). No shift of a surface species from a free molecule was checked against measurements, and such a one also has the error of the face's vacuum level. The lines are for this coverage, and include the field of the species in the other cells. In three PBEsol tests outside metals, a quarter of the coverage moved a line by 0.14 to 0.37 eV, or 14 to 27% of the species' change to the vacuum level. A line also depends on its structure: bonds 0.02 Å shorter moved one molecule's Hf 4f by 0.22 eV.", "substrate": {"about": "Its own lines are of a hole on one atom near the clean slab's middle, which is only 4 Å under its outermost atoms, moved by their initial-state shifts to the mean of that element's atoms there.", "binding_energy_eV": {"Ga 2p3/2": {"r²SCAN": 1121.82, "HSE06": 1121.84, "PBEsol": 1121.66}, "As 3d5/2": {"r²SCAN": 45.7, "HSE06": 45.74, "PBEsol": 45.76}}, "electronic_permittivity_in_the_slab's_middle_in_r²SCAN": 12.4, "change_of_the_vacuum_level_from_the_clean_face's_in_r²SCAN_eV": 0.44}, "lines": [{"line": "Cl 2p3/2", "atom": "Cl1", "which_is": "Cl, bonded to As of the surface", "atoms_like_it_with_itself": 1, "bond_lengths_ang": {"surface As": [2.21]}, "height_over_the_clean_face's_outermost_heavy_atom_ang": 1.2, "binding_energy_eV": {"r²SCAN": 203.68, "HSE06": 203.67, "PBEsol": 203.61}, "shifts": [{"from": "free Cl2's Cl bonded to Cl", "eV": {"r²SCAN": -4.24, "HSE06": -4.23, "PBEsol": -4.3}, "initial-state_part_in_r²SCAN_eV": -1.28, "final-state_part_in_r²SCAN_eV": -2.96}], "in_r²SCAN": {"bader_charge_without_and_with_the_hole_e": [-0.47, 0.09], "species'_gain_of_bader_electrons_with_the_hole": 0.4, "correction_for_the_hole's_images_already_included_eV": 2.2}}, {"line": "Cl 2p3/2", "atom": "Cl2", "which_is": "Cl, bonded to Ga of the surface", "atoms_like_it_with_itself": 1, "bond_lengths_ang": {"surface Ga": [2.18]}, "height_over_the_clean_face's_outermost_heavy_atom_ang": 1.6, "binding_energy_eV": {"r²SCAN": 202.88, "HSE06": 202.84, "PBEsol": 202.92}, "shifts": [{"from": "free Cl2's Cl bonded to Cl", "eV": {"r²SCAN": -5.04, "HSE06": -5.06, "PBEsol": -4.99}, "initial-state_part_in_r²SCAN_eV": -2.47, "final-state_part_in_r²SCAN_eV": -2.57}], "in_r²SCAN": {"bader_charge_without_and_with_the_hole_e": [-0.61, 0.07], "species'_gain_of_bader_electrons_with_the_hole": 0.3, "correction_for_the_hole's_images_already_included_eV": 2.33}}, {"line": "Ga 2p3/2", "atom": "Ga3", "which_is": "surface Ga bonded to 3 As, and to Cl of the species", "atoms_like_it_with_itself": 1, "bond_lengths_ang": {"As": [2.42, 2.46, 2.56], "species Cl": [2.18]}, "height_over_the_clean_face's_outermost_heavy_atom_ang": -0.2, "binding_energy_eV": {"r²SCAN": 1121.96, "HSE06": 1121.99, "PBEsol": 1121.79}, "shifts": [{"from": "the substrate's own line", "eV": {"r²SCAN": 0.14, "HSE06": 0.15, "PBEsol": 0.14}, "initial-state_part_in_r²SCAN_eV": -0.24, "final-state_part_in_r²SCAN_eV": 0.38}], "in_r²SCAN": {"bader_charge_without_and_with_the_hole_e": [0.94, 0.94], "correction_for_the_hole's_images_already_included_eV": 2.1}}, {"line": "As 3d5/2", "atom": "As4", "which_is": "surface As bonded to 3 Ga, and to Cl of the species", "atoms_like_it_with_itself": 1, "bond_lengths_ang": {"Ga": [2.45, 2.46, 2.56], "species Cl": [2.21]}, "height_over_the_clean_face's_outermost_heavy_atom_ang": -0.4, "binding_energy_eV": {"r²SCAN": 46.88, "HSE06": 46.97, "PBEsol": 46.83}, "shifts": [{"from": "the substrate's own line", "eV": {"r²SCAN": 1.19, "HSE06": 1.23, "PBEsol": 1.07}, "initial-state_part_in_r²SCAN_eV": 0.94, "final-state_part_in_r²SCAN_eV": 0.25}], "in_r²SCAN": {"bader_charge_without_and_with_the_hole_e": [-0.09, -0.19], "correction_for_the_hole's_images_already_included_eV": 2.08}}], "agreement_of_the_functionals": {"shifts_whose_sign_they_agree_on": 4, "shifts_whose_sign_they_disagree_on": 0, "their_mean_span": "0.08 eV, or 3% of the shifts' mean size"}, "clean_face's_top_atoms'_binding_energies_in_r²SCAN_eV": ["As bonded to 3 Ga, 0.0 Å deep: 45.49", "Ga bonded to 3 As, 0.7 Å deep: 1122.11"], "structure": {"about": "In Å, with z along the outward normal. The atoms with lines are numbered, and the rest of the species and the slab's nearest atoms follow.", "cell_ang": [[11.98, 0.0, 0.0], [0.0, 11.295, 0.0], [0.0, 0.0, 21.0]], "atoms": ["Cl1 0.00 0.00 0.00", "Cl2 -2.13 -4.01 0.39", "Ga3 -2.38 -2.79 -1.40", "As4 -0.17 -1.51 -1.60", "As -4.16 -1.17 -1.15", "Ga 2.06 -2.49 -1.86", "Ga -0.15 0.03 -3.53", "As -2.13 -4.22 -3.39"]}, "run_times": ["the ground state of a slab in VASP, in PBEsol and then r²SCAN, with its answer to a field (62 atoms): 741 s on 16 vCPUs (AMD EPYC).", "the ground state of a slab in VASP, in PBEsol and then r²SCAN and then HSE06 (62 atoms): 1,140 s on 16 vCPUs (AMD EPYC).", "a core hole of a slab in VASP, in PBEsol and then r²SCAN, 4 runs (62 atoms): 302 to 404 s each on 16 vCPUs (AMD EPYC, Intel Xeon).", "a core hole of a slab in VASP, in PBEsol and then r²SCAN and then HSE06, 4 runs (62 atoms): 584 to 959 s each on 16 vCPUs (AMD EPYC, Intel Xeon)."]}